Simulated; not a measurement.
{"formula": "CaMoRuP2", "space_group": "I-4m2", "property": "Mössbauer parameters", "of": {"nucleus": "99Ru"}, "method": {"name": "r²SCAN", "program": "dft", "known_error": "In our tests its isomer shifts missed 11 measured ones by 0.06 mm/s on average, of a range of 1.9."}, "notes": ["The parameters are for atoms at rest. Velocities are for the γ ray of 89.4 keV. The coupling is eQVzz, for the excited level's tabulated quadrupole moment Q of +231 mb (Stone, IAEA, INDC(NDS)-0833, 2021).", "The isomer shift is against Ru metal, from the density at the nucleus by a straight line that is fitted to the measured shifts of 11 sites. Four of those are complex ions, which we calculated in salts of our own choice. We haven't compared this nucleus's calculated couplings with measured ones."], "structure": {"cell": {"a": 4.154, "c": 9.721}, "sites": [["Ca", "2a", 0, 0, 0], ["Mo", "2c", 0, 0.5, 0.25], ["Ru", "2d", 0, 0.5, 0.75], ["P", "4e", 0, 0, 0.3666]], "relaxed_in": "r²SCAN", "starting_structure": "a calculated one from the Alexandria database"}, "values": {"sites": {"Ru": {"isomer_shift_mm_per_s": -0.46, "quadrupole_coupling_mm_per_s": 0.67, "Vzz_1e21_V_per_m2": 8.7, "asymmetry": 0, "Vzz_axis": "along c"}}}, "ground_state": {"method": "r²SCAN", "program": "dft", "energy_above_hull_meV_per_atom": 113, "magnetic_order": "none"}, "notes_on_the_results": {"notes": ["By Löwdin's projections, Ru's d orbitals hold 7.58 electrons, and dxy + dx²−y² − (dxz + dyz)/2 − dz² is −0.17, with z along the axis of Vzz. These counts move charge from anions to cations, so they compare only between sites with like neighbours, and to about 0.03 electron. A positive imbalance makes Vzz more positive, but uneven p orbitals, which aren't counted, often outweigh it."]}, "run_times": {"this_property": ["r²SCAN single point with electric field gradients, 2 runs (5 atoms): 15 s (2,025 k-points) and 25 s (4,800 k-points) on 4 vCPUs (AMD EPYC).", "r²SCAN single point (5 atoms, 1,125 k-points): 13 s on 4 vCPUs (AMD EPYC).", "Together these used 3.5 vCPU-minutes."]}}